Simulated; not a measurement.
{"material": "CuAu(101) on ZnO(11−20) (wurtzite structure)", "family": "metal films on oxides and halides", "design": {"metal": "CuAu(101)", "substrate": "ZnO(11-20)"}, "interface": "CuAu(101) on ZnO(11−20) (wurtzite structure)", "metal_structure": "L1₀", "model": "A clean film on a clean face, at 0 K. It is strained to a common cell with at least six of its atoms to a layer, and never to a smaller one or a multiple of that, even where the two lattices match, so it usually meets the face at many different sites. The work of adhesion is the work to part them, or twice the metal's surface energy if that is less. The contact angle follows from it by the Young–Dupré equation.", "method": "r²SCAN+rVV10 with PAW at 450 eV, in the DFT code. The learned potential PET-MAD searched for the face's reconstruction and the film's placing, and DFT relaxed the lowest that it found, with the ceramic's lower half held and the film's outer layers rigid. There is no dipole correction. Each material's crystal and surface energy, and an insulator's band edges, were calculated once beforehand, and aren't among this design's timed runs.", "check_against_measurements": {"summary": "The work of adhesion was compared with published wetting, mostly read at second hand (Harding 1970, Ogino 1973, Li 1992, Gladkikh 2015, and others). Nearly all is of liquid drops, whose works were divided by 0.78, the median ratio of the liquids' measured tensions to the calculated surface energies. On 46 pairs, changes were 0.73 J/m² off, against 0.84 for predicting none, but changes of substrate alone were no better than predicting none, and Fe, Co and Ni on silica came out about 1 J/m² too low. So the least change is supported only for a change of metal. A single contact angle, fitted to all pairs, does better, at 0.60. Pairs that reacted in the laboratory were left out, though some are allowed here, such as Ti on MgO. The angle was not scored, and the height and the barrier are unchecked. Three pairs that were found later, on Y₂O₃ and BaTiO₃, were missed by 0.4 to 0.6 J/m², and leave those figures nearly as they are. Only 16 of the listed crystals were compared, so the rest are unchecked, as are films of Sb, Bi and compounds.", "properties": {"work of adhesion": {"bar": "missed, with an error in a change of 0.73 J/m² where at most 0.45 was allowed, and 73% of signs right where 80% were needed", "least_change_taken_as_resolved": "0.8 J/m²"}}, "failed": {"a work of adhesion's change between two substrates": "an error in a change of 0.68 J/m², against a bar of 0.45 and 0.60 for predicting no change"}}, "warnings": ["A barrier below about 1 eV may be no barrier at all, since r²SCAN's Fermi level stops near its own conduction edge, which lies up to 0.8 eV below HSE06's.", "The film is perfectly ordered, and none of its elements is let gather at a face. Its contact angle is only formal."], "work_of_adhesion_J_per_m2": 1.22, "work_to_part_J_per_m2": 1.22, "work_to_part_before_sides_relax_J_per_m2": 1.76, "work_to_part_by_PET_MAD_J_per_m2": 0.76, "given_back_as_sides_relax_J_per_m2": {"film": 0.19, "ceramic": 0.34}, "contact_angle_degrees": 98, "metal_surface_energy_J_per_m2": 1.41, "ceramic_surface_energy_mean_of_both_faces_J_per_m2": 1.36, "first_layer_above_highest_ceramic_atom_angstrom": 2.13, "first_layer_to_nearest_ceramic_atom": {"Au–Zn": {"least_angstrom": 2.58, "mean_angstrom": 2.74, "film_atoms": 7, "film_atoms_near_the_least": 6, "near_means_within_angstrom": 0.35}, "Au–O": {"least_angstrom": 2.44, "mean_angstrom": 2.96, "film_atoms": 7, "film_atoms_near_the_least": 1, "near_means_within_angstrom": 0.35}, "Cu–Zn": {"least_angstrom": 2.55, "mean_angstrom": 2.73, "film_atoms": 7, "film_atoms_near_the_least": 5, "near_means_within_angstrom": 0.35}, "Cu–O": {"least_angstrom": 2.0, "mean_angstrom": 2.48, "film_atoms": 7, "film_atoms_near_the_least": 4, "near_means_within_angstrom": 0.35}}, "in_the_top_angstrom_of_a_cell_of_the_bare_face": "2 O and 2 Zn", "area_angstrom2": 87.1, "film_principal_strains": [-0.0062, -0.0303], "angle_as_laid_between_film_shortest_in_plane_bond_and_face_shortest_repeat_degrees": 0.0, "k_mesh": [5, 2, 1], "electron_barrier_with_HSE06_edges_eV": 0.48, "ceramic_HSE06_gap_on_its_mesh_eV": 2.56, "barrier_range_over_the_middle_atoms_eV": 0.19, "barrier_definition": "The bulk's HSE06 conduction edge, lined up on the electrostatic potential at the slab's middle atoms, less the slab's r²SCAN+rVV10 Fermi level. The range is the span of those atoms' line-ups. That span is between single sites of a thin, relaxed slab, and isn't the mean's error. In 173 test designs the innermost atoms alone moved the mean by at most about 0.25 eV.", "bulk_HSE06_and_r2SCAN_edges_seconds_on_16_CPUs": 14, "crystals": ["CuAu is indexed in P4/mmm, with a = 2.845 Å, c = 3.533 Å, as DFT relaxed it. It started from the Crystallography Open Database's entry 9004223, which PET-MAD relaxed first."], "structure_relaxed_by_PET_MAD": {"cell_angstrom": [[0.0, 5.195, 0.0], [-16.758, 0.0, 0.0], [0.0, 0.0, 28.135]], "elements": ["Zn", "Zn", "Zn", "Zn", "Zn", "Zn", "O", "O", "O", "O", "O", "O", "Zn", "Zn", "Zn", "Zn", "Zn", "Zn", "O", "O", "O", "O", "O", "O", "Zn", "Zn", "Zn", "Zn", "Zn", "Zn", "O", "O", "O", "O", "O", "O", "Zn", "Zn", "Zn", "O", "O", "O", "Zn", "Zn", "Zn", "O", "O", "O", "Zn", "Zn", "Zn", "O", "O", "O", "Zn", "Zn", "Zn", "O", "O", "O", "Zn", "Zn", "Zn", "Zn", "Zn", "Zn", "O", "O", "O", "O", "O", "O", "Cu", "Cu", "Cu", "Cu", "Cu", "Cu", "Cu", "Au", "Au", "Au", "Au", "Au", "Au", "Au", "Cu", "Cu", "Cu", "Cu", "Cu", "Cu", "Cu", "Au", "Au", "Au", "Au", "Au", "Au", "Au", "Cu", "Cu", "Cu", "Cu", "Cu", "Cu", "Cu", "Au", "Au", "Au", "Au", "Au", "Au", "Au", "Cu", "Cu", "Cu", "Cu", "Cu", "Cu", "Cu", "Au", "Au", "Au", "Au", "Au", "Au", "Au"], "positions_angstrom": [[-3.511, 5.082, 5.737], [-9.097, 5.082, 5.737], [-14.683, 5.082, 5.737], [-2.074, 2.484, 5.732], [-7.66, 2.484, 5.732], [-13.246, 2.484, 5.732], [-3.763, 3.254, 5.5], [-9.349, 3.254, 5.5], [-14.935, 3.254, 5.5], [-1.825, 0.658, 5.5], [-7.411, 0.658, 5.5], [-12.997, 0.658, 5.5], [-0.907, 0.022, 7.08], [-6.493, 0.022, 7.08], [-12.079, 0.022, 7.08], [-4.68, 2.621, 7.082], [-10.267, 2.621, 7.082], [-15.853, 2.621, 7.082], [-0.948, 3.245, 7.118], [-6.534, 3.245, 7.118], [-12.12, 3.245, 7.118], [-4.639, 0.648, 7.119], [-10.225, 0.648, 7.119], [-15.811, 0.648, 7.119], [-3.724, 5.194, 8.748], [-9.31, 5.194, 8.748], [-14.896, 5.194, 8.748], [-1.862, 2.596, 8.748], [-7.448, 2.596, 8.748], [-13.034, 2.596, 8.748], [-3.724, 3.222, 8.748], [-9.31, 3.222, 8.748], [-14.896, 3.222, 8.748], [-1.862, 0.624, 8.748], [-7.448, 0.624, 8.748], [-13.034, 0.624, 8.748], [-0.932, 5.14, 10.332], [-6.564, 5.211, 10.39], [-12.076, 5.215, 10.354], [-0.941, 3.166, 10.386], [-6.539, 3.228, 10.399], [-12.081, 3.239, 10.343], [-4.678, 2.586, 10.34], [-10.212, 2.628, 10.378], [-15.835, 2.555, 10.327], [-4.681, 0.607, 10.361], [-10.208, 0.648, 10.401], [-15.842, 0.588, 10.345], [-3.721, -0.073, 11.925], [-9.35, 0.086, 12.094], [-14.879, -0.068, 11.93], [-3.686, 3.156, 11.963], [-9.293, 3.3, 12.028], [-14.919, 3.165, 11.969], [-1.848, 2.463, 11.984], [-7.433, 2.666, 12.071], [-13.037, 2.62, 11.946], [-1.856, 0.496, 11.992], [-7.463, 0.683, 12.053], [-13.065, 0.655, 11.95], [-0.914, 4.954, 13.524], [-6.497, 5.267, 13.613], [-12.228, 5.291, 13.616], [-4.614, 2.568, 13.557], [-10.354, 2.718, 13.533], [-15.792, 2.411, 13.512], [-0.914, 2.977, 13.637], [-6.413, 3.309, 13.628], [-12.176, 3.366, 13.501], [-4.582, 0.604, 13.543], [-10.377, 0.776, 13.629], [-15.889, 0.488, 13.467], [-13.231, 4.561, 15.905], [-27.491, 6.067, 15.712], [-15.515, 8.419, 15.942], [-20.382, 5.44, 15.248], [-17.958, 7.162, 15.427], [-22.868, 3.697, 15.725], [-25.166, 7.516, 15.859], [-15.596, 5.804, 15.869], [-13.178, 7.149, 15.672], [-18.099, 4.552, 16.047], [-22.788, 6.348, 16.029], [-20.38, 8.046, 15.973], [-25.15, 4.922, 15.806], [-27.526, 3.479, 16.011], [-14.387, 6.486, 18.085], [-28.816, 7.907, 18.143], [-16.741, 5.054, 18.202], [-21.583, 7.239, 18.214], [-19.193, 8.766, 18.25], [-24.017, 5.701, 18.202], [-26.322, 4.244, 18.186], [-14.374, 3.869, 18.199], [-28.718, 5.324, 18.107], [-16.833, 7.625, 18.058], [-21.568, 4.629, 18.044], [-19.211, 6.169, 18.047], [-23.946, 8.3, 18.145], [-26.377, 6.822, 18.138], [-13.019, 4.341, 20.418], [-27.384, 5.826, 20.418], [-15.413, 8.052, 20.418], [-20.201, 5.083, 20.418], [-17.807, 6.568, 20.418], [-22.596, 8.794, 20.418], [-24.99, 7.31, 20.418], [-15.413, 5.454, 20.419], [-13.019, 6.939, 20.419], [-17.807, 3.97, 20.419], [-22.596, 6.197, 20.419], [-20.201, 7.681, 20.419], [-24.99, 4.712, 20.419], [-27.384, 8.423, 20.419], [-13.961, 5.801, 22.634], [-28.326, 7.286, 22.634], [-16.355, 4.317, 22.634], [-21.143, 6.543, 22.634], [-18.749, 8.028, 22.634], [-23.537, 5.059, 22.634], [-25.931, 8.77, 22.634], [-13.961, 8.399, 22.635], [-28.326, 4.688, 22.635], [-16.355, 6.914, 22.635], [-21.143, 3.946, 22.635], [-18.749, 5.43, 22.635], [-23.537, 7.657, 22.635], [-25.932, 6.172, 22.635]]}, "structure_relaxed_by_DFT": {"cell_angstrom": [[0.0, 5.195, 0.0], [-16.758, 0.0, 0.0], [0.0, 0.0, 28.135]], "elements": ["Zn", "Zn", "Zn", "Zn", "Zn", "Zn", "O", "O", "O", "O", "O", "O", "Zn", "Zn", "Zn", "Zn", "Zn", "Zn", "O", "O", "O", "O", "O", "O", "Zn", "Zn", "Zn", "Zn", "Zn", "Zn", "O", "O", "O", "O", "O", "O", "Zn", "Zn", "Zn", "O", "O", "O", "Zn", "Zn", "Zn", "O", "O", "O", "Zn", "Zn", "Zn", "O", "O", "O", "Zn", "Zn", "Zn", "O", "O", "O", "Zn", "Zn", "Zn", "Zn", "Zn", "Zn", "O", "O", "O", "O", "O", "O", "Cu", "Cu", "Cu", "Cu", "Cu", "Cu", "Cu", "Au", "Au", "Au", "Au", "Au", "Au", "Au", "Cu", "Cu", "Cu", "Cu", "Cu", "Cu", "Cu", "Au", "Au", "Au", "Au", "Au", "Au", "Au", "Cu", "Cu", "Cu", "Cu", "Cu", "Cu", "Cu", "Au", "Au", "Au", "Au", "Au", "Au", "Au", "Cu", "Cu", "Cu", "Cu", "Cu", "Cu", "Cu", "Au", "Au", "Au", "Au", "Au", "Au", "Au"], "positions_angstrom": [[-3.511, 5.082, 5.737], [-9.097, 5.082, 5.737], [-14.683, 5.082, 5.737], [-2.074, 2.484, 5.732], [-7.66, 2.484, 5.732], [-13.246, 2.484, 5.732], [-3.763, 3.254, 5.5], [-9.349, 3.254, 5.5], [-14.935, 3.254, 5.5], [-1.825, 0.658, 5.5], [-7.411, 0.658, 5.5], [-12.997, 0.658, 5.5], [-0.907, 0.022, 7.08], [-6.493, 0.022, 7.08], [-12.079, 0.022, 7.08], [-4.68, 2.621, 7.082], [-10.267, 2.621, 7.082], [-15.853, 2.621, 7.082], [-0.948, 3.245, 7.118], [-6.534, 3.245, 7.118], [-12.12, 3.245, 7.118], [-4.639, 0.648, 7.119], [-10.225, 0.648, 7.119], [-15.811, 0.648, 7.119], [-3.724, 5.194, 8.748], [-9.31, 5.194, 8.748], [-14.896, 5.194, 8.748], [-1.862, 2.596, 8.748], [-7.448, 2.596, 8.748], [-13.034, 2.596, 8.748], [-3.724, 3.222, 8.748], [-9.31, 3.222, 8.748], [-14.896, 3.222, 8.748], [-1.862, 0.624, 8.748], [-7.448, 0.624, 8.748], [-13.034, 0.624, 8.748], [-0.932, 5.133, 10.335], [-6.569, 5.21, 10.398], [-12.068, 5.221, 10.356], [-0.937, 3.162, 10.372], [-6.541, 3.23, 10.385], [-12.075, 3.248, 10.324], [-4.684, 2.581, 10.342], [-10.206, 2.633, 10.392], [-15.833, 2.548, 10.328], [-4.687, 0.606, 10.344], [-10.203, 0.654, 10.389], [-15.847, 0.586, 10.331], [-3.733, -0.083, 11.912], [-9.348, 0.104, 12.1], [-14.884, -0.07, 11.926], [-3.681, 3.15, 11.946], [-9.288, 3.317, 12.022], [-14.915, 3.165, 11.954], [-1.848, 2.455, 11.974], [-7.431, 2.676, 12.076], [-13.025, 2.64, 11.942], [-1.866, 0.489, 11.972], [-7.457, 0.692, 12.046], [-13.08, 0.676, 11.918], [-0.949, 4.95, 13.526], [-6.505, 5.295, 13.63], [-12.253, 5.34, 13.596], [-4.594, 2.564, 13.553], [-10.341, 2.773, 13.558], [-15.785, 2.401, 13.493], [-0.901, 2.968, 13.604], [-6.378, 3.332, 13.586], [-12.164, 3.419, 13.467], [-4.578, 0.606, 13.514], [-10.408, 0.823, 13.581], [-15.923, 0.482, 13.436], [-13.244, 4.538, 15.829], [-27.484, 6.091, 15.635], [-15.513, 8.451, 15.875], [-20.323, 5.524, 15.21], [-18.024, 7.114, 15.349], [-22.874, 3.732, 15.65], [-25.173, 7.548, 15.755], [-15.619, 5.845, 15.854], [-13.177, 7.133, 15.667], [-18.072, 4.499, 16.044], [-22.789, 6.393, 16.013], [-20.403, 8.116, 15.947], [-25.146, 4.958, 15.789], [-27.523, 3.508, 16.021], [-14.438, 6.569, 18.077], [-28.877, 7.975, 18.124], [-16.793, 5.143, 18.183], [-21.614, 7.312, 18.174], [-19.253, 8.846, 18.233], [-24.068, 5.768, 18.169], [-26.345, 4.332, 18.167], [-14.424, 3.951, 18.123], [-28.754, 5.381, 18.02], [-16.881, 7.713, 17.975], [-21.616, 4.698, 18.0], [-19.246, 6.244, 17.943], [-23.983, 8.353, 18.065], [-26.422, 6.9, 18.058], [-13.002, 4.311, 20.349], [-27.366, 5.796, 20.349], [-15.396, 8.022, 20.349], [-20.184, 5.054, 20.349], [-17.79, 6.538, 20.349], [-22.578, 8.765, 20.349], [-24.972, 7.28, 20.349], [-15.396, 5.425, 20.349], [-13.002, 6.909, 20.349], [-17.79, 3.94, 20.349], [-22.578, 6.167, 20.349], [-20.184, 7.651, 20.349], [-24.972, 4.682, 20.349], [-27.366, 8.394, 20.349], [-13.944, 5.771, 22.565], [-28.308, 7.256, 22.565], [-16.338, 4.287, 22.565], [-21.126, 6.514, 22.565], [-18.732, 7.998, 22.565], [-23.52, 5.029, 22.565], [-25.914, 8.74, 22.565], [-13.944, 8.369, 22.565], [-28.308, 4.658, 22.565], [-16.338, 6.885, 22.565], [-21.126, 3.916, 22.565], [-18.732, 5.4, 22.565], [-23.52, 7.627, 22.565], [-25.914, 6.142, 22.565]]}, "run_times": ["search of a film's placings with PET-MAD (128 atoms): 98 s on 16 vCPUs (AMD EPYC).", "r²SCAN+rVV10 relaxation of a slab, 5 runs (56 to 128 atoms): 49 to 646 s each on 16 vCPUs (AMD EPYC).", "r²SCAN+rVV10 levels of a slab (128 atoms): 127 s on 16 vCPUs (AMD EPYC)."]}